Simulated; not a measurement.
{"formula": "Ca2LaCu2Al7", "space_group": "R-3m", "property": "relaxed structure and formation energy", "method": {"name": "r²SCAN", "program": "dft", "known_error": "On alloys and other crystals with few anions or none in our tests, it missed measured formation enthalpies by 0.05 eV per atom and volumes by 1.5% on average. Its competing phases and elements may have used any of our builds. Put on one zero, their energies agreed within 0.13 meV per atom in nine of ten, but about one magnetic run in fifty ended in another state."}, "notes": ["A learned potential took the relaxation's first steps, and DFT finished it. No distortion of lower symmetry was looked for, except any that an order of spins or orbitals brings, so the crystal may be unstable against one.", "The hull is built from a list of measured and predicted phases of these elements, in the same method. Most of those were relaxed by a learned potential and then loosely by DFT, which in a few left the potential's cell as it was.", "In our tests the cohesive energies of 22 transition metals missed by 0.4 eV per atom on average, and a compound carries its elements' errors in proportion.", "The states at the Fermi level are averaged over about 0.1 eV.", "A label such as Al1 counts that element's sites, in the structure's order.", "The formation energy is relative to fcc Ca, double hcp La, fcc Cu and fcc Al.", "Our list of phases has no other structure of this formula, so none was compared."], "structure": {"cell": {"a": 5.576, "c": 25.867}, "sites": [["Ca", "6c", 0, 0, 0.1428], ["La", "3a", 0, 0, 0], ["Cu", "6c", 0, 0, 0.3353], ["Al", "3b", 0, 0, 0.5], ["Al", "18h", 0.1645, 0.8355, 0.2557]], "relaxed_in": "r²SCAN", "before_relaxation": {"source": "a calculated one from the Open Quantum Materials Database", "space_group": "R-3m", "cell": {"a": 5.591, "c": 25.918}, "sites": [["Ca", "6c", 0, 0, 0.1425], ["La", "3a", 0, 0, 0], ["Cu", "6c", 0, 0, 0.3352], ["Al", "3b", 0, 0, 0.5], ["Al", "18h", 0.1644, 0.8356, 0.2553]]}}, "values": {"formation_energy_eV_per_atom": -0.418, "energy_above_hull_meV_per_atom": 7, "cohesive_energy_eV_per_atom": 3.84, "band_gap_eV": 0.0, "states_at_fermi_level_per_eV_per_atom": 0.38, "unenhanced_sommerfeld_coefficient_mJ_per_K2_per_mol_of_atoms": 0.89, "density_g_per_cm3": 3.83, "volume_Å3_per_atom": 19.35, "magnetic_order": "none", "dimensions_of_bonding": 3, "is_polar": false, "nearest_neighbours_Å": {"Cu–Al": 2.55, "Al–Al": 2.75, "La–Cu": 3.22, "Ca–Al": 3.26}, "neighbours": {"Ca": "12 Al (6 at 3.26, 3 at 3.28 and 3 at 3.33 Å), 3 Ca at 3.45 Å and 1 La at 3.69 Å", "La": "6 Cu at 3.22 Å, 12 Al at 3.44 Å and 2 Ca at 3.69 Å", "Cu": "6 Al (3 at 2.55 and 3 at 2.60 Å), 3 La at 3.22 Å and 3 Cu at 3.22 Å", "Al1": "6 Al at 2.82 Å and 6 Ca at 3.28 Å [icosahedron]", "Al2": "2 Cu at 2.55 and 2.60 Å, 5 Al (2 at 2.75 and 3 at 2.82 Å), 3 Ca (2 at 3.26 and 1 at 3.33 Å) and 2 La at 3.44 Å [icosahedron]"}, "lowest_mixture_of_other_formulas": [{"formula": "LaCuAl3", "space_group": "I4mm", "share_of_atoms": 0.417, "formation_energy_eV_per_atom": -0.513, "structure_is_from": "the Materials Project"}, {"formula": "CaCuAl2", "space_group": "Cmcm", "share_of_atoms": 0.333, "formation_energy_eV_per_atom": -0.362, "structure_is_by_analogy": true}, {"formula": "CaAl2", "space_group": "Fd-3m", "share_of_atoms": 0.25, "formation_energy_eV_per_atom": -0.363, "structure_is_from": "the Materials Project"}], "energy_above_that_mixture_meV_per_atom": 7}, "notes_on_the_results": {"notes": ["No moments survive from a start with parallel spins."]}, "run_times": {"relaxation_and_ground_state": ["The learned potential PET-MAD, first guess at the structure, which DFT may not use (12 atoms): 15 s on 4 vCPUs (Intel Xeon).", "r²SCAN single point, 4 runs (12 atoms): from 12 s (196 k-points, light settings) to 18 s (196 k-points, spin-polarised, light settings) on 4 vCPUs (AMD EPYC), summing to 63 s.", "r²SCAN relaxation, 2 runs (12 atoms, 5 steps): 10 s (196 k-points) and 12 s (392 k-points) on 16 vCPUs (AMD EPYC).", "r²SCAN single point with band energies (12 atoms, 196 k-points, bands at 98 k-points): 9 s on 16 vCPUs (AMD EPYC).", "Together these used 13 vCPU-minutes."]}}